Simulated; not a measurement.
{"formula": "Mg0.375Zn0.625Se", "space_group": "P6_3mc", "property": "random alloy", "of": {"alloy": "Mg1-xZnxSe", "x": 0.625}, "method": {"name": "r²SCAN+rVV10 on a special quasirandom cell of 96 atoms, at 0 K and without the entropy of mixing; the gap is HSE06's without spin–orbit coupling, self-consistent on one k-point, plus what a dense mesh adds in the end members, and with degenerate band edges averaged", "program": "The DFT code, and icet 4.0 for the arrangement", "known_error": "In our tests on 14 alloys of tetrahedral semiconductors, the gap (with spin–orbit coupling, where that was calculated) was on average 0.2 eV narrower than the measured one (mostly at low temperature); outside the nitrides the bowing was on average 0.1 eV off, and usually too small; and six alloys' interaction parameters lay on average 0.03 eV from those fitted to phase diagrams, usually above."}, "notes": ["The gap with spin–orbit coupling is HSE06's, less the 0.11 eV that the coupling takes from the end members' gaps in r²SCAN+rVV10, in proportion.", "The distances are means over each shared site's 4 nearest atoms.", "The formation energy is relative to hcp Zn, hcp Mg and trigonal Se.", "Our list of phases has no other structure of this formula, so none was compared."], "structure": {"cell": {"a": 4.064, "c": 6.649}, "sites": [[{"Mg": 0.375, "Zn": 0.625}, "2b", "1/3", "2/3", 0], ["Se", "2b", "1/3", "2/3", 0.3751]], "relaxed_in": "r²SCAN+rVV10", "starting_structure": "one between the relaxed MgSe and ZnSe, both begun in the structure of MgSe, which is a calculated one from the Materials Project"}, "values": {"band_gap_eV": 2.88, "band_gap_with_spin_orbit_eV": 2.77, "gap_type": "direct", "valence_top_at": "Γ", "conduction_bottom_at": "Γ", "bowing_at_this_x_eV": 0.31, "end_members_gaps_in_this_structure_eV": {"MgSe": 3.68, "ZnSe": 2.52}, "mixing_energy_meV_per_atom": 13.2, "interaction_parameter_eV_per_shared_site": 0.113, "formation_energy_eV_per_atom": -1.047, "density_g_per_cm3": 4.5, "volume_Å3_per_atom": 23.77, "volume_above_vegards_law_percent": 0.0, "mean_nearest_neighbour_distances_Å": {"Mg–Se": 2.55, "Zn–Se": 2.46}}, "ground_state": {"method": "r²SCAN+rVV10", "program": "dft", "energy_above_hull_meV_per_atom": 23}, "notes_on_the_results": {"notes": ["Among measured and predicted phases the hull is of ZnSe (F-43m) and MgSe (Fm-3m), and lies 10 meV per atom below the end members in this structure, from which the mixing energy is taken.", "The structure is the supercell's average, in MgSe's symmetry, and the atoms lie up to 0.14 Å from its sites. A learned potential took the relaxation's first steps, and DFT finished it."]}, "run_times": {"this_property": ["r²SCAN+rVV10 single point, 6 runs (4 atoms): from 5 s (144 k-points, spin-polarised) to 19 s (486 k-points) on 4 vCPUs, summing to 54 s.", "r²SCAN+rVV10 relaxation, 2 runs (4 atoms, 144 k-points, 4 steps): 5 to 7 s each on 4 vCPUs (AMD EPYC).", "r²SCAN+rVV10 relaxation (96 atoms, 2×2×2 k-mesh, 3 steps): 2.0 min on 16 vCPUs (AMD EPYC).", "r²SCAN+rVV10 single point with band energies, 6 runs (4 atoms): from 5 s (144 k-points, bands at 3 k-points) to 9 s (144 k-points, bands at 88 k-points) on 4 vCPUs, summing to 40 s.", "r²SCAN+rVV10 single point with band energies (96 atoms, 1 k-point, bands at 1 k-point): 30 s on 16 vCPUs (AMD EPYC).", "The learned potential PET-MAD, first guess at the structure, which DFT may not use (4 atoms): 16 s on 4 vCPUs (AMD EPYC).", "The learned potential PET-MAD, relaxations of the shaken end members, with the choice of their supercell (96 atoms): 31 s on 4 vCPUs (Intel Xeon).", "HSE06 single point with band energies, 4 runs (4 atoms, bands at 2 k-points): from 12 s (24 k-points) to 16 s (144 k-points) on 16 vCPUs (AMD EPYC), summing to 54 s.", "icet and the learned potential PET-MAD, search for a special quasirandom structure, and its relaxation to start DFT from (96 atoms): 39 s on 4 vCPUs (Intel Xeon).", "r²SCAN+rVV10+SOC single point with band energies, 2 runs (4 atoms, 24 k-points, bands at 2 k-points): 10 to 11 s each on 4 vCPUs (AMD EPYC).", "HSE06 single point with unfolded bands (96 atoms, 1 k-point, bands at 1 k-point): 16 min on 32 vCPUs (AMD EPYC).", "Together these used 9.8 vCPU-hours.", "Its runs, timed or not, include those on its pure end members."]}}